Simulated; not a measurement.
{"formula": "BiZn2O2(PO4)", "space_group": "Pnma", "property": "barrier to an ion's migration", "of": {"ion": "Zn", "charge": 2, "mechanism": "vacancy", "path": "the easiest that leads in all three directions"}, "method": {"name": "r²SCAN in a supercell, on paths from nudged elastic bands in the learned potential PET-MAD", "program": "The DFT code, with UPET 0.3.1 and ASE 3.30 for the paths", "known_error": "For doubly charged ions in crystals without moments we have compared only four barriers with measurements, which plain r²SCAN missed by 0.1 to 0.3 eV, three of them too low."}, "notes": ["The barrier is the least energy, above the lowest form of one isolated vacancy, at which the hops that were found join into one network in three directions. The energy to make the vacancy, its binding to other defects, and zero-point motion are left out.", "The supercell has 80 atoms and repeats every 9.4 Å, with the crystal's lattice held. The vacancy is made by removing Zn²⁺, against a uniform background charge, so no polaron goes with it.", "The potential's own figures come from structures that the learned potential PET-MAD relaxed and DFT didn't. The potential was trained on r²SCAN, and has no notion of charge.", "An element's sites are numbered in the order in which the structure lists them.", "The search follows a limited number of forms and hops, and can miss a lower path.", "Fixed settings of the search for hops, unless a run says otherwise: BFGS relaxes the defect's forms to 0.015 eV/Å or for 150 steps, whichever comes first. Each hop is first relaxed halfway along, in up to 5 of the roomiest ways past the atoms in between. Only hops that may bear on a barrier, and a few more, get a band, by one of those ways. Another way gets one only if its middle lies below that band's top, so a lower way can be missed. A band starts with 5 to 9 images between its ends, and has springs of 1 eV/Å² and the improved tangent. FIRE moves it to 0.3 eV/Å or for 25 steps, and then, with its top image climbing and looser limits for the others, to 0.04 eV/Å or for 80 steps. A band that passes a resting place is split there. A top image that hasn't settled is then moved on its own, by BFGS. A hop is given up if its ends relax to other places, if over 0.12 eV/Å is left on its top image, or if an atom jumps over 2.2 Å between images. In a larger cell BFGS relaxes each form and saddle to 0.01 eV/Å or for 110 steps, with a saddle kept from moving along its unstable mode, or along its band if none is found. It counts as lost there if its fastest atom's distance to one of its 4 nearest neighbours changes by over 0.3 Å. Any band still running 120 minutes into the search is stopped, and so is any relaxation at 180 minutes.", "Fixed settings of the denser bands in PET-MAD: up to 12 hops that still have no saddle, and may decide the easiest path or the barrier that was asked for, get such bands from two starts, and keep the lower. Those have 7 to 35 images between their ends, whatever number the run has set, and springs of 5 eV/Å². FIRE moves them whole for up to 250 steps, and only then do their top images climb, by BFGS. They are given up 220 minutes into the search, and in this potential the search's other two limits on time are 180 minutes longer than usual.", "The values leave out spin–orbit coupling.", "The remaining notes are on the crystal's structure and ground state.", "With spin–orbit coupling a gap in r²SCAN is usually too narrow, so it needn't be nearer the real one than the gap without."], "caution": "Some of these results are doubtful; see the notes after them.", "values": {"barrier_in_all_three_directions_eV": 2.55, "hops_calculated_in_DFT": [{"between": "Zn2 and Zn1", "length_Å": 4.58, "saddle_above_the_lowest_form_eV": 2.55}], "neighbours_of_the_moving_ion": {"at_the_limiting_saddle": "2 O at 1.84 Å, 1 more O at 2.21 Å and 2 P at 2.60 to 2.75 Å", "nearest_other_atom_there": "O at 2.61 Å", "nearest_O_there_had_they_not_moved": "1.43 to 1.82 Å", "nearest_O_when_it_is_on_its_lattice_site": "5 at 1.98 to 2.09 Å"}, "by_the_learned_potential_alone": {"barrier_in_all_three_directions_without_size_correction_eV": 2.63, "energies_along_the_limiting_hop_without_size_correction_eV": [0.0, 0.16, 0.91, 1.54, 2.28, 2.63, 2.41, 1.81, 1.31, 0.74, 0.47], "limiting_hop_bows_by_Å": 0.4}}, "structure": {"cell": {"a": 11.909, "b": 5.282, "c": 7.805}, "sites": [["Bi", "4c", 0.0994, 0.25, 0.0137], ["Zn", "4c", 0.3983, 0.25, 0.1938], ["Zn", "4c", 0.4083, 0.25, 0.7996], ["P", "4c", 0.1984, 0.25, 0.4744], ["O", "4c", 0.2449, 0.25, 0.2907], ["O", "4c", 0.293, 0.25, 0.6062], ["O", "8d", 0.0057, 0.5027, 0.8277], ["O", "8d", 0.1259, 0.0067, 0.494]], "relaxed_in": "r²SCAN", "starting_structure": "a calculated one from the Materials Project"}, "ground_state": {"method": "r²SCAN", "program": "dft", "energy_above_hull_meV_per_atom": 11, "magnetic_order": "none"}, "notes_on_the_results": {"notes": ["As the potential relaxes it in this supercell, without DFT, the vacancy is lowest at Zn2. It is 0.47 eV higher at Zn1.", "The path also needs 2 other kinds of hop, with lower saddles, which this calculation left to the potential.", "The barrier isn't corrected for the strain between the defect and its periodic copies, which is often worth 0.1 eV. The potential's correction, from a cell of 320 atoms (15.9 Å), wasn't applied, since not every form and saddle could be followed into that cell. By a sum over point charges, the charge's interaction with its copies makes the barrier too high by about 0.7 eV divided by the static permittivity, which wasn't calculated.", "On the potential's vacancy and saddle, r²SCAN found forces of 0.09 eV/Å (rms). Relaxing them in r²SCAN moved atoms by up to 0.64 Å. That took 1 step for the vacancy and 8 steps for the saddle.", "The estimated force constants at the limiting saddle (the potential's, updated by DFT's forces) had a second negative curvature, so it was pushed along that mode and relaxed again. That moved the hopping Zn by 0.13 Å and other atoms by up to 0.55 Å, and lowered it by 0.09 eV. The path down from the new saddle wasn't followed, and any size correction is that of the potential's own saddle.", "The defect's lowest form was pushed along its own softest mode and relaxed to the same limit, which didn't lower it, so it was left as it was.", "Of 15 candidate hops, the potential has a finished band for 8. With no correction for the cell's size, it has the limiting hop's top at 2.63 eV. The lowest hops that this calculation left to the potential are one from Zn2 to Zn1, of 3.50 Å, with its top at 0.89 eV; one from Zn2 to Zn1, of 3.08 Å along c, at 1.26 eV; one from Zn2 to Zn2, of 4.64 Å, at 2.17 eV. Those with no finished band include one from Zn2 to Zn1, of 6.11 Å, whose roughly relaxed middle lies at 3.10 eV (though its saddle is probably over 3.15).", "The easiest path, which crosses the crystal along b, takes 1.14 eV with a size correction, by a calculation that rests partly on structures which only the potential relaxed.", "In the supercell the potential has 0.89 eV for the saddle that limits its own easiest path, and on the same structures, with no atom moved, a second potential, PET-OMat, has 1.07 eV.", "Fixed settings of DFT's correction of a hop: it takes up to 10 quasi-Newton steps, which start from the potential's force constants and move no atom over 0.2 Å. They end once the next is predicted to change the energy by under 0.02 eV, or 0.06 after the last that is allowed, and that change is added. A saddle whose first forces reach 0.15 eV/Å (rms) is also tested by a step off it, if any step is left. If a saddle's estimated force constants, after its steps in the semilocal functional, have a curvature under −0.1 eV/Å² besides the hop's own, the atoms are pushed along that mode, by 0.15 Å, and again along the softest sideways mode for as long as its estimated curvature is negative, and relaxed for up to 15 more steps, until the next is predicted to change the energy by under 0.005 eV. The new saddle is kept if it converges with much the same unstable mode and moments, hasn't slid along the hop, and lies over 0.015 eV lower. If one is kept, the defect's lowest form is pushed along its softest mode and relaxed likewise, and is also replaced if it ends that much lower.", "The remaining notes are on the crystal's structure and ground state.", "The ground state's band edges weren't searched for again with spin–orbit coupling, so its gap with that may be too wide.", "Without spin–orbit coupling, a wide gap in r²SCAN of an oxide of Bi is typically within about 10% of the measured edge of absorption."]}, "run_times": {"this_property": ["The learned potential PET-MAD, relaxations and nudged elastic bands for a vacancy's hops, then single points of the smaller cell in PET-OMat (79 atoms, at least 8 paths, minima and saddles relaxed again with 319 atoms): 88 min on 16 vCPUs (Intel Xeon).", "The learned potential PET-MAD, finite-difference Hessian to precondition DFT's steps, 2 runs (79 atoms): 94 s to 1.8 min each on 4 vCPUs (AMD EPYC).", "r²SCAN single point, 4 runs (79 atoms, 1 k-point, charged cell): 18 to 24 s each on 4 vCPUs (AMD EPYC), summing to 83 s.", "r²SCAN single point, 11 runs (79 atoms, 1 k-point, charged cell): 18 to 99 s each on 4 vCPUs (Intel Xeon), summing to 6.5 min.", "Together these used 24 vCPU-hours."]}}